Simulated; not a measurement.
{"formula": "TaNi2Pt5", "space_group": "Pbam", "property": "Bader charges", "method": {"name": "r²SCAN, with Bader's analysis of the density", "program": "our DFT code", "known_error": "In our tests on over 100 crystals, our DFT code's and VASP's mean charges of an element differed by 0.01 e in the median, and by about 0.3 e at most, in perchlorates, where our DFT code's match a calculation with all the electrons."}, "notes": ["Sites are numbered by element in the order of the structure's list, and are given only where an element's atoms differ by 0.05 e or more.", "A Bader charge is not an oxidation state: in a salt it's usually smaller, and in an alloy it also counts how the atoms share the space.", "Our own script averages the atoms' charges, and gives any maximum of the density on a bond between two like atoms of a non-metal or metalloid to those atoms.", "Electrons between the atoms, as in an electride, count as an atom's unless the density has a maximum there.", "The values leave out spin–orbit coupling.", "The remaining notes are on the crystal's structure and ground state.", "r²SCAN can give a metal moments that are too large, or that the real one lacks, and can choose the wrong order."], "structure": {"cell": {"a": 5.46, "b": 10.981, "c": 3.85}, "sites": [["Ta", "2a", 0, 0, 0], ["Ni", "4h", 0.2453, 0.3761, 0.5], ["Pt", "2c", 0, 0.5, 0], ["Pt", "4g", 0.0124, 0.7588, 0], ["Pt", "4h", 0.2456, 0.1196, 0.5]], "relaxed_in": "r²SCAN", "starting_structure": "a calculated one from the Alexandria database"}, "values": {"mean_charges_e": {"Ta": 1.79, "Ni": 0.27, "Pt": -0.47}, "charges_of_unlike_sites_e": {"Pt1": -0.52, "Pt2": -0.39, "Pt3": -0.52}, "mean_basin_volumes_Å3": {"Ta": 11.5, "Ni": 10.5, "Pt": 16.6}}, "ground_state": {"method": "r²SCAN", "program": "our DFT code", "energy_above_hull_meV_per_atom": 58, "magnetic_order": "antiferromagnetic"}, "run_times": {"this_property": ["Our DFT code, r²SCAN single point with Bader charges (32 atoms, 210 k-points, spin-polarised): 2.9 min on 16 vCPUs (Intel Xeon)."]}}